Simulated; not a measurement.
{"formula": "BaWO4", "space_group": "I4_1/a", "property": "point defect", "of": {"defect": "interstitial O"}, "method": {"name": "r²SCAN supercell at one k-point, searched from several starting structures in PBEsol, relaxed in VASP, given its energies by single points in our DFT code, corrected for its size, and set against HSE06's band edges", "program": "VASP 6.6.1 for the supercells' structures, with our DFT code for their energies, our DFT code for the band edges and the permittivity, and pydefect 0.10.1 for the correction", "known_error": "This sort of defect wasn't checked systematically, but donors' levels deeper than 0.1 eV were 0.4 eV from measured ones on average, and anion vacancies' 0.6 eV; formation energies were 0.5 eV off for Schottky and Frenkel pairs, nearly all in halides, and a like calculation of neutral oxygen vacancies was 0.8 eV off. All those tests but the oxygen vacancies' had VASP's energies for the supercells, and not our DFT code's. The cells weren't relaxed again in our DFT code, which would usually change the energies only slightly. A capture's relaxation and emission peak are more sensitive to that."}, "notes": ["Charges from +4 to −2 were calculated, in a supercell of 60 atoms whose images lie 10.9 Å apart. There, at one mean-value k-point, away from Γ, VASP relaxed 23 defect structures with PBEsol, and then, with r²SCAN, the best at each charge that the defect held. A relaxation stops, often at its first step in the second functional, once it is predicted to gain under 4 meV more in the first or 8 meV in the second, and that gain is counted. One that runs out of steps may have up to 50 meV left. The size correction (after Kumagai and Oba) uses a static permittivity of 7.6 to 9.2 by axis.", "The remaining notes are on the crystal's structure and ground state.", "In a wide-gap oxide of Ti, V, Nb, Ta, Mo or W, the gap in r²SCAN is typically 0 to 15% below the measured edge of absorption, by our tests."], "caution": "Some of these results are doubtful; see the notes after them.", "structure": {"origin_choice": 2, "cell": {"a": 5.644, "c": 12.683}, "sites": [["Ba", "4a", 0, 0.25, 0.125], ["W", "4b", 0, 0.25, 0.625], ["O", "16f", 0.125, 0.0197, 0.7036]], "relaxed_in": "r²SCAN", "starting_structure": "a calculated one from the Materials Project"}, "values": {"host_band_gap_eV": 6.32, "stable_charges": null, "transition_levels": [{"charges": "+3/+2", "above_valence_band_eV": null, "below_conduction_band_eV": null}, {"charges": "+2/+1", "above_valence_band_eV": null, "below_conduction_band_eV": null}, {"charges": "+1/0", "above_valence_band_eV": 0.97, "below_conduction_band_eV": 5.35}, {"charges": "0/-1", "above_valence_band_eV": 3.08, "below_conduction_band_eV": 3.23}, {"charges": "-1/-2", "above_valence_band_eV": 3.31, "below_conduction_band_eV": 3.0}], "formation_energy_with_fermi_level_at_valence_band_top_eV": {"+3": null, "+2": null, "+1": 1.32, "0": 2.29, "-1": 5.38, "-2": 8.69}, "formation_energy_with_fermi_level_in_mid_gap_eV": 2.22, "growth_for_these_energies": {"favours_the_defect": "most", "chemical_potentials_from_elements_at_0_K_eV": {"O": -1.1}, "in_equilibrium_with": ["O₂ gas at 1000 K and 1 bar"]}, "opposite_growth": {"chemical_potentials_from_elements_at_0_K_eV": {"O": -3.63}, "in_equilibrium_with": ["elemental W", "solid Ba₃W₂O₉ from the Materials Project"], "adds_to_formation_energy_eV": 2.53}, "unpaired_electrons": {"+3": 1, "+2": 0, "+1": 1, "0": 0, "-1": 1, "-2": 0}, "capture_of_a_carrier": {"charge_before": 0, "captures": "electron", "zero_phonon_line_eV": 3.23, "relaxation_energy_eV": null, "mean_phonon_energy_meV": null, "huang_rhys_factor": null, "classical_barrier_to_nonradiative_capture_eV": null, "emission_peak_if_radiative_eV": null, "emission_width_at_300_K_eV": null}}, "ground_state": {"method": "r²SCAN", "program": "our DFT code", "energy_above_hull_meV_per_atom": 0, "magnetic_order": "none"}, "notes_on_the_results": {"notes": ["Aligned by the mean electrostatic potential, HSE06's valence-band top lies 0.71 eV below r²SCAN's, and its conduction-band bottom 0.42 eV above r²SCAN's, whose gap is 5.19 eV with the supercell's settings. These values leave out spin–orbit coupling, which narrows the ground state's gap by 0.05 eV. Unless it is said below, a deep level stays put while those edges move, so its depth changes by that edge's shift.", "The formation energies and levels are from single points in our DFT code with r²SCAN, at the same k-point, on the structures that VASP relaxed: the perfect cell's and the defect's at charges of +4, +3, +2, +1, 0, −1 and −2. The elements' energies are our DFT code's too, as the chemical potentials are. The structures, the spins, the orbitals that decide which states count and the relaxation that follows a capture are VASP's. So are r²SCAN's own gap and band edges above, and the energy by which the perfect crystal traps a carrier, which therefore compares only roughly with the energies here.", "At a charge of −2, it has 2 W at 2.03 to 2.08 Å and 1 Ba at 2.78 Å, and 2 O atoms have moved 0.8 to 0.9 Å away from it. At a charge of −1, with one unpaired electron and 86% of the atoms' spin on two O, it has 1 W at 1.94 Å, 1 O at 2.12 Å and 2 Ba at 2.74 to 2.80 Å, and one O atom has moved 1.1 Å away from it. At a charge of 0, it has 1 O at 1.54 Å, and one O atom has moved 0.7 Å away from it. At a charge of +1, with one unpaired electron and 63% of the atoms' spin on two O, it has 1 O at 1.42 Å. At a charge of +3, with one unpaired electron and 92% of the atoms' spin on three O, it has 2 O at 1.38 Å, and one O atom has moved 1.2 Å towards it.", "At a charge of +2 it or the atoms near it can rearrange, but the best such structure that was found misses being stable by 0.39 eV where it comes nearest: it has 2 O at 1.43 to 1.55 Å, and one O atom has moved 1.0 Å towards it.", "From its element at 0 K, whatever else that would form, it costs 1.10 eV less.", "At a charge of 0 the defect can capture an electron from the conduction-band bottom, which frees 3.23 eV. The energy that the atoms then give to phonons is uncertain, since before they move the captured carrier may lie partly in a band, so it isn't given, and nor is what follows from it. Any error in HSE06's gap passes into these energies. The electron is taken from its band's edge, though by this method it first traps itself in this crystal, by 1.01 eV, which would lower the zero-phonon line by as much.", "The closed shell at a charge of +2 came out unstable beside a stable open one, from whose structure it wasn't started. So a lower form or spin of it may have been missed, and its energy and levels aren't settled.", "These numbers aren't settled, and are only for information. The charges that came out stable are +3, +1, 0, −1 and −2. With the Fermi level at the valence-band top, the formation energy came out at 0.96 eV at a charge of +2.", "With the Fermi level at the valence-band top, the formation energy is 3.18 eV at a charge of +4. By these runs that charge is never stable, and in a larger cell the defect may not keep it.", "O₂ is taken as no richer than at 1000 K and 1 bar, and all else is at 0 K. With the Fermi level near enough to the valence-band top, or less than 1.97 eV below the conduction-band bottom, its energy may be below zero, and if so it would form until it had pushed the Fermi level back.", "The size correction reaches 1.5 eV, so the energy at a charge of +3 is less sure. The charge −1 is stable by only 0.12 eV, which is within this method's error, so it may not be stable at all. Each charge's spin was chosen in PBEsol, at a k-point that splits degenerate levels, so a higher one may be the true one. Only its likeliest places were calculated, so a lower one may have been missed. Only the nearest neighbours are listed, so longer bonds may be left out. In such a compound of W, HSE06's gap may be too wide as well as too narrow, and the levels' depths err with it. The edges' error also passes into the formation energies of charged states, and of those with a shallow or localised carrier.", "At one or more charges, the potentials at the distant atoms, on which the correction for the supercell's size is aligned, disagree among themselves. So that correction is unusually uncertain there, and the values that it's likeliest to spoil aren't given.", "The remaining notes are on the crystal's structure and ground state.", "The crystal's relaxation began in space group C2/c with 12 atoms in the primitive cell, and ended within 0.03 Å of the higher symmetry of space group I4_1/a."]}, "run_times": {"this_property": ["Our DFT code, r²SCAN single point, 10 runs: from 8 s (12 atoms, 45 k-points) to 88 s (61 atoms, 1 k-point, spin-polarised, charged cell) on 4 vCPUs, summing to 6.5 min.", "Our DFT code, HSE06 single point with band energies (12 atoms, 32 k-points, bands at 6 k-points): 72 s on 16 vCPUs (AMD EPYC).", "Our DFT code, r²SCAN single point with band energies (12 atoms, 112 k-points, bands at 4 k-points): 10 s on 4 vCPUs (AMD EPYC).", "Our DFT code, r²SCAN DFPT Γ-point phonons, permittivity and Born charges with their ground state (12 atoms, 45 k-points, further k-points of its own for the field's response): 12 s on 16 vCPUs (AMD EPYC).", "pydefect, finite-size charge corrections, 26 runs: 2 to 3 s each on 4 vCPUs, summing to 55 s.", "Its runs, timed or not, include those on the perfect crystal, and any on an element, but not those behind its hull of competing phases."]}}